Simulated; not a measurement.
{"formula": "PbBeF4", "space_group": "I4_1/amd", "property": "orbital make-up of the electronic states", "method": {"name": "r²SCAN, with Löwdin's projections of the states", "program": "our DFT code", "known_error": "In our tests on 61 crystals, our DFT code and VASP agreed within 0.05 eV on a centre and 1 point on a share nine times in ten, but another choice of orbitals often changes a share by 10 to 60% of itself, and typically moves a centre by 0.1 eV, or by 0.3 for an early metal's d and 0.7 for a metal's p."}, "notes": ["Our DFT code projects the states on free atoms' orbitals, made orthogonal by Löwdin's method, and our own script averages over energy, so counts and shares are approximate.", "A shell's centre is the mean energy of the middle 80% of its filled states, over all its element's atoms, and its marks are the means around their 10% and 90% points. Its count includes its share of the bonds, so a formally empty shell has one too.", "What a shell has below the lowest energy that is counted, as in the 2s bands of N, O and F, is left out, so its count can be short.", "Energies are from the valence-band top, and states are counted down to −12 eV, or −17 for Pb 6s. A shell may have gaps between its marks, so its centre is a mean and needn't be a level. Weight in a distant band can pull a mark far out, and the centre too.", "The shares of the highest filled and the lowest empty state are means over any states that are degenerate with them. Those within 0.3 eV can differ, since a flatter band nearby can outweigh that state.", "The rest of the states lies in shells that aren't named, such as most elements' outer s, or in no orbital, as between the atoms.", "These states are calculated without spin–orbit coupling, which would split Pb 6p.", "The remaining notes are on the crystal's structure and ground state.", "Without spin–orbit coupling, the gap in r²SCAN of a halide of Tl or Pb is typically about 10% too narrow.", "With spin–orbit coupling a gap in r²SCAN is usually too narrow, so it needn't be nearer the real one than the gap without."], "structure": {"origin_choice": 2, "cell": {"a": 7.329, "c": 6.426}, "sites": [["Pb", "4a", 0, 0.75, 0.125], ["Be", "4b", 0, 0.25, 0.375], ["F", "16h", 0, 0.0816, 0.2263]], "relaxed_in": "r²SCAN", "starting_structure": "a calculated one from the Open Quantum Materials Database"}, "values": {"filled_shells": {"Pb 6s": {"electrons_per_atom": 1.9, "centre_eV": -3.76, "lower_mark_eV": -6.3, "upper_mark_eV": -0.1}, "Pb 6p": {"electrons_per_atom": 0.6, "centre_eV": -3.44, "lower_mark_eV": -4.5, "upper_mark_eV": -2.1}, "F 2p": {"electrons_per_atom": 5.6, "centre_eV": -2.55, "lower_mark_eV": -4.5, "upper_mark_eV": -1.3}}, "shares_within_0.3_eV_of_the_valence_band_top_percent": {"F 2p": 60, "Pb 6s": 37, "the rest": 3}, "shares_within_0.3_eV_of_the_conduction_band_bottom_percent": {"Pb 6p": 77, "F 2p": 9, "the rest": 13}, "shares_of_the_highest_filled_state_percent": {"F 2p": 60, "Pb 6s": 38, "the rest": 2}, "shares_of_the_lowest_empty_state_percent": {"Pb 6p": 79, "F 2p": 7, "the rest": 13}}, "ground_state": {"method": "r²SCAN", "program": "our DFT code", "energy_above_hull_meV_per_atom": 33, "magnetic_order": "none"}, "notes_on_the_results": {"notes": ["The remaining notes are on the crystal's structure and ground state.", "The crystal lies 33 meV per atom above another structure of this formula, one built by analogy with a form of SrBeF₄, in space group P2_1/c."]}, "run_times": {"this_property": ["Our DFT code, r²SCAN single point with density of states (12 atoms, 5×5×5 k-mesh, 12×12×12 k-mesh for the density of states): 16 s on 16 vCPUs (Intel Xeon)."]}}